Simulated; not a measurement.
{"formula": "Ac5NpN6", "space_group": "C2/m", "property": "magnetic ground state among collinear orders", "method": {"name": "r²SCAN", "program": "dft", "known_error": "On compounds of Ce, Yb and the actinides in our tests, it told rightly whether a magnet has a net moment or is an antiferromagnet in 29 of 41, and gave moments to 30 of 43 that have no magnetic order."}, "notes": ["The moments are spins alone, and a site's is that within a sphere whose radius is about 0.4 of its atom's shortest bond.", "A label such as Ac1 counts that element's sites, in the structure's order.", "The values with spin–orbit coupling rest on a further run, with no atom moved and the spins started along c. All the others leave it out. A small change in an actinide's spin doesn't show that the coupling matters little.", "The polarisation is averaged over about 0.1 eV.", "A partly filled 5f shell has several states in r²SCAN, and a calculation can end in one that is up to 0.1 eV per atom above the lowest, with another gap and another ranking of the magnetic orders. In our tests, r²SCAN's volumes for metals with moments on uranium, plutonium or americium ran from 6% too small to 15% too large.", "The moments on neptunium are the spins alone, without the orbital moment, which opposes the spin and is usually as large or larger. The real moments on neptunium, and their order, may be quite different, and in many such metals they vanish.", "DFT can miss strong correlation in the 5f bands of neptunium, so the real states at the Fermi level may be quite different.", "r²SCAN can give a metal moments that are too large, or that the real one lacks, and can choose the wrong order."], "caution": "Some of these results are doubtful; see the notes after them.", "values": {"magnetic_order": "ferromagnetic", "kind_of_order_is_decided_in_this_method": false, "net_moment_μB_per_formula_unit": 3.02, "magnetisation_T": 0.15, "site_moments_μB": {"Ac1": 0.03, "Np": 2.28, "N2": -0.09}, "spin_polarisation_at_fermi_level_percent": 26, "with_spin_orbit": {"sizes_of_spin_moments_μB": {"Np": 2.08}, "net_spin_moment_μB_per_formula_unit": 2.85}, "without_it_on_the_same_k_points": {"sizes_of_spin_moments_μB": {"Np": 2.28}, "net_spin_moment_μB_per_formula_unit": 3.03}, "list_of_orders": [{"order": "parallel spins", "energy_meV_per_magnetic_atom": 0}, {"order": "spins opposed in none of the Np–Np pairs at 6.58 Å and 1/3 at 6.62 Å", "energy_meV_per_magnetic_atom": 1.8}, {"order": "spins opposed in none of the Np–Np pairs at 6.58 Å and 2/3 at 6.62 Å", "energy_meV_per_magnetic_atom": 3.0}, {"order": "spins opposed in all of the Np–Np pairs at 6.58 Å and 2/3 at 6.62 Å", "energy_meV_per_magnetic_atom": 9.5}]}, "structure": {"cell": {"a": 6.612, "b": 11.479, "c": 6.585, "beta": 109.26}, "sites": [["Ac", "2a", 0, 0, 0], ["Ac", "4g", 0, 0.3392, 0], ["Ac", "4h", 0, 0.1663, 0.5], ["Np", "2d", 0, 0.5, 0.5], ["N", "4i", 0.2726, 0, 0.748], ["N", "8j", 0.2124, 0.3591, 0.713]], "relaxed_in": "r²SCAN", "starting_structure": "a guess, made by putting other elements into another crystal's structure, and relaxing or resizing it with learned potentials"}, "ground_state": {"method": "r²SCAN", "program": "dft", "energy_above_hull_meV_per_atom": 14}, "notes_on_the_results": {"notes": ["By their coarse meshes of k-points, the list's energies can be several meV off.", "The magnetic order is undecided, since the lowest states are too close to rank with confidence. One of them has opposed spins and no net moment, and the values are for another.", "This is the lowest state found from eight collinear starts. The list's distances and energies, per Np, are from rougher runs with fewer k-points, on the structure relaxed from parallel spins. With the two compared states relaxed and with the full k-points, the best other state of short period (spins opposed in none of the pairs at 6.58 Å and 2/3 at 6.62 Å) lies 2.7 meV per Np higher. An order that turns over less often, as with two layers up and two down, or unevenly, as with one spin in four, lies closer to parallel spins, at +1.4 meV per Np with the full k-points, but isn't counted as the best other state. The list leaves out further states, from +51 up."]}}